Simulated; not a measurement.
{"formula": "Sc2Ni4GaSi3", "space_group": "P-4m2", "property": "electric field gradients and quadrupole couplings", "method": {"name": "r²SCAN", "program": "our DFT code", "known_error": "In our tests on 74 crystals, 83 quadrupole couplings of various elements lay typically 10% from the measured ones, and within 25% four times in five, though small ones can be far off."}, "notes": ["The gradients are for atoms at rest. Vzz is the tensor's principal value of largest size. A coupling is the size of eQVzz/h, for the isotope's tabulated quadrupole moment Q (Stone, IAEA, INDC(NDS)-0833, 2021). A site's number counts its element's sites in the structure's order."], "caution": "Some of these results are doubtful; see the notes after them.", "structure": {"cell": {"a": 3.812, "c": 9.575}, "sites": [["Sc", "2g", 0, 0.5, 0.2477], ["Ni", "1a", 0, 0, 0], ["Ni", "1b", 0.5, 0.5, 0], ["Ni", "2g", 0, 0.5, 0.6395], ["Ga", "1c", 0.5, 0.5, 0.5], ["Si", "1d", 0, 0, 0.5], ["Si", "2g", 0, 0.5, 0.869]], "relaxed_in": "r²SCAN", "starting_structure": "a calculated one from the Alexandria database"}, "values": {"sites": {"Sc": {"Vzz_1e21_V_per_m2": 1.91, "asymmetry": 0.24, "isotope": "45Sc", "quadrupole_coupling_size_MHz": 10.2, "highest_NQR_line_MHz": 2.16}, "Ni1": {"Vzz_1e21_V_per_m2": -0.37, "asymmetry": 0.0, "isotope": "61Ni", "quadrupole_coupling_size_MHz": 1.43, "highest_NQR_line_MHz": 0.716}, "Ni2": {"Vzz_1e21_V_per_m2": null}, "Ni3": {"Vzz_1e21_V_per_m2": 0.87, "asymmetry": 0.19, "isotope": "61Ni", "quadrupole_coupling_size_MHz": 3.4, "highest_NQR_line_MHz": 1.71}, "Ga": {"Vzz_1e21_V_per_m2": -3.78, "asymmetry": 0.0, "Vzz_axis": "along c", "isotope": "69Ga", "quadrupole_coupling_size_MHz": 15.6, "highest_NQR_line_MHz": 7.81}, "Si1": {"Vzz_1e21_V_per_m2": -1.37, "asymmetry": 0.0}, "Si2": {"Vzz_1e21_V_per_m2": -0.91, "asymmetry": 0.16}}}, "ground_state": {"method": "r²SCAN", "program": "our DFT code", "energy_above_hull_meV_per_atom": 22, "magnetic_order": "none"}, "notes_on_the_results": {"notes": ["In 10²¹ V/m², Vzz comes out as −0.11 (asymmetry 0.00) at Ni2. That isn't given as a value, since it changes much with the k-points.", "By Löwdin's projections, Ga's p orbital along the axis of Vzz holds 1.02 electrons, and the two across it 0.79 each on average. These counts move charge from anions to cations, so they compare only between sites with like neighbours, and to about 0.03 electron. In our tests such counts followed large changes of a gradient, but not always those of about 10%.", "The gradient at Ni1 and Ni3 is less sure than the known error says. In our repeats of gradients over 0.3 × 10²¹ V/m² that passed our other checks, our DFT code's and VASP's sizes differed by over a quarter at 17 of 48 sites of Ni and 12 of 44 of Ir, against 4% of all others.", "At Sc, Ni1, Ni3, Si1 and Si2, a coarser mesh of k-points may change the gradient by up to a quarter, or by 0.04 × 10²¹ V/m² where it is small."]}, "run_times": {"this_property": ["Our DFT code, r²SCAN single point with electric field gradients (10 atoms, 2,700 k-points): 39 s on 16 vCPUs (AMD EPYC).", "Our DFT code, r²SCAN single point with electric field gradients (10 atoms, 1,352 k-points): 63 s on 4 vCPUs (AMD EPYC).", "Our DFT code, r²SCAN single point (10 atoms, 648 k-points): 37 s on 4 vCPUs (AMD EPYC).", "Together these used 17 vCPU-minutes."]}}